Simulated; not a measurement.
{"formula": "La4YAs5", "space_group": "I4/m", "property": "Bader charges", "method": {"name": "r²SCAN+rVV10, with Bader's analysis of the density", "program": "our DFT code", "known_error": "In our tests on over 100 crystals, our DFT code's and VASP's mean charges of an element differed by 0.01 e in the median, and by about 0.3 e at most, in perchlorates, where our DFT code's match a calculation with all the electrons."}, "notes": ["A Bader charge is not an oxidation state: in a salt it's usually smaller, and in an alloy it also counts how the atoms share the space.", "Our own script averages the atoms' charges, and gives any maximum of the density on a bond between two like atoms of a non-metal or metalloid to those atoms.", "Electrons between the atoms, as in an electride, count as an atom's unless the density has a maximum there."], "caution": "The crystal's structure or ground state is in some doubt; see the notes after the results.", "structure": {"cell": {"a": 9.648, "c": 6.114}, "sites": [["La", "8h", 0.2008, 0.4017, 0], ["Y", "2a", 0, 0, 0], ["As", "2b", 0, 0, 0.5], ["As", "8h", 0.0975, 0.7072, 0]], "relaxed_in": "r²SCAN+rVV10", "starting_structure": "a calculated one from the Alexandria database"}, "values": {"mean_charges_e": {"La": 1.67, "Y": 1.84, "As": -1.71}, "mean_basin_volumes_Å3": {"La": 22.6, "Y": 16.8, "As": 35.4}}, "ground_state": {"method": "r²SCAN+rVV10", "program": "our DFT code", "energy_above_hull_meV_per_atom": 18, "magnetic_order": "none"}, "notes_on_the_results": {"notes": ["The remaining notes are on the crystal's structure and ground state.", "The ground state's bands, in r²SCAN+rVV10, touch or overlap only slightly, and that functional can close a real gap."]}, "run_times": {"this_property": ["Our DFT code, r²SCAN+rVV10 single point with Bader charges (10 atoms, 320 k-points): 14 s on 16 vCPUs (AMD EPYC)."]}}